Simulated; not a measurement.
{"formula": "Mn4GaSiC2", "space_group": "P-6m2", "property": "altermagnetism and spin splitting", "method": {"name": "r²SCAN", "program": "dft", "known_error": "Its classing of a given order agreed with a second analysis for all 137 antiferromagnets in our tests, and r²SCAN overstated the largest splitting by 40% in the one metal that we set against photoemission (Yang et al., arXiv:2405.12575)."}, "notes": ["The remaining notes are on the crystal's structure and ground state.", "r²SCAN can give a metal moments that are too large, or that the real one lacks, and can choose the wrong order."], "caution": "The crystal's structure or ground state is in some doubt; see the notes after the results.", "values": {"is_altermagnet": true, "largest_spin_moment_within_a_sphere_μB": 2.22, "wave_type": "g", "mean_splitting_in_the_top_1_eV_of_filled_states_eV": 0.025, "mean_splitting_in_the_bottom_1_eV_of_empty_states_eV": 0.02, "largest_splitting_in_those_filled_states_eV": 0.203, "largest_spin_polarisation_of_a_current_percent": 0, "is_clearly_below_other_sorts_of_order": false, "best_other_order_less_best_altermagnet_meV_per_magnetic_atom": null}, "structure": {"cell": {"a": 2.853, "c": 12.311}, "sites": [["Mn", "2g", 0, 0, 0.3455], ["Mn", "2h", "1/3", "2/3", 0.1679], ["Ga", "1a", 0, 0, 0], ["Si", "1d", "1/3", "2/3", 0.5], ["C", "2i", "2/3", "1/3", 0.2541]], "relaxed_in": "r²SCAN", "starting_structure": "a calculated one from the Open Quantum Materials Database"}, "ground_state": {"method": "r²SCAN", "program": "dft", "energy_above_hull_meV_per_atom": 82, "magnetic_order": "antiferromagnetic"}, "notes_on_the_results": {"notes": ["In the calculated order, spins are parallel out to 2.85 Å, and opposed in all of the Mn1–Mn1 pairs at 3.80 Å and in none of the Mn1–Mn2 pairs at 3.95 Å. An element's sites are numbered as they come in the structure. The real crystal's pattern can be another.", "It is an altermagnet, of g-wave type. No translation or inversion takes one spin's atoms to the other's, but a sixfold rotoinversion does. So the two spins' bands are split, with a sign that changes across four surfaces through Γ. Of the orders that were searched, the best that isn't an altermagnet came out no higher than it. That compares the best order of each sort on the structure and k-points of the search's rougher runs, and so leaves out what each gains by relaxing. An order that alternates from cell to cell is no altermagnet. For each of the 3 distinct ways to double the cell, the one that is most like this order was also run, with no atom moved from this order's own relaxed structure. The lowest of those, which alternates across the (001) planes, lies 10 meV per Mn higher.", "The splittings leave out spin–orbit coupling, and are between each band and the same band of the other spin at its k-point. A mean splitting is over a mesh of 1,009 k-points that is skewed to keep off the planes where symmetry allows no splitting. The largest splitting found in the top 1 eV of the filled states is 0.20 eV, between −1.14 and −0.93 eV from the Fermi level, at a point near k = (0.21, 0.15, 0.23). Bands are paired in order of energy, which understates a splitting where they cross. By its symmetry, a current is unpolarised in every direction. Here k is in the reciprocal axes of the conventional cell.", "The remaining notes are on the crystal's structure and ground state.", "Against the structure on which the magnetic orders were first compared, the lowest one's relaxation strains the crystal by up to 1.8%."]}, "run_times": {"this_property": ["r²SCAN single point with band energies (8 atoms, 1,156 k-points, bands at 504 k-points, spin-polarised): 34 s on 16 vCPUs (Intel Xeon).", "r²SCAN single point (8 atoms, 784 k-points, spin-polarised): 33 s on 4 vCPUs (Intel Xeon).", "r²SCAN single point, 3 runs (16 atoms, 392 k-points, spin-polarised): 13 to 36 s each on 16 vCPUs (Intel Xeon), summing to 72 s.", "Together these used 30 vCPU-minutes."]}}